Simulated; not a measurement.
{"formula": "Ba3Hf2O7", "space_group": "I4/mmm", "property": "point defect", "of": {"defect": "interstitial O"}, "method": {"name": "r²SCAN supercell at one k-point, searched from several starting structures in PBEsol, corrected for its size, and set against HSE06's band edges", "program": "VASP 6.6.1, with our DFT code for the band edges and the permittivity, and pydefect 0.10.1 for the correction"}, "notes": ["Charges from +2 to −2 were calculated, in a supercell of 108 atoms whose images lie 12.5 Å apart. There, at one mean-value k-point, away from Γ, VASP relaxed 16 defect structures with PBEsol, and then, with r²SCAN, the best at each charge that the defect held. A relaxation stops, often at its first step in the second functional, once it is predicted to gain under 4 meV more in the first or 8 meV in the second, and that gain is counted. One that runs out of steps may have up to 50 meV left. The size correction (after Kumagai and Oba) uses a static permittivity of 22 to 34 by axis.", "The remaining notes are on the crystal's structure and ground state.", "The gap in r²SCAN is typically 20 to 30% too narrow, by our tests."], "structure": {"cell": {"a": 4.174, "c": 21.815}, "sites": [["Ba", "2a", 0, 0, 0], ["Ba", "4e", 0, 0, 0.1861], ["Hf", "4e", 0, 0, 0.4032], ["O", "2b", 0, 0, 0.5], ["O", "4e", 0, 0, 0.3078], ["O", "8g", 0, 0.5, 0.0958]], "relaxed_in": "r²SCAN", "starting_structure": "a calculated one from the Materials Project"}, "values": {"host_band_gap_eV": 5.19, "stable_charges": [0, -2], "transition_levels": [{"charges": "0/-2", "above_valence_band_eV": 2.5, "below_conduction_band_eV": 2.69}], "formation_energy_with_fermi_level_at_valence_band_top_eV": {"+2": 2.56, "+1": 1.62, "0": 1.61, "-1": 4.51, "-2": 6.61}, "formation_energy_with_fermi_level_in_mid_gap_eV": 1.43, "growth_for_these_energies": {"favours_the_defect": "most", "chemical_potentials_from_elements_at_0_K_eV": {"O": -1.1}, "in_equilibrium_with": ["O₂ gas at 1000 K and 1 bar"]}, "opposite_growth": {"chemical_potentials_from_elements_at_0_K_eV": {"O": -5.7}, "in_equilibrium_with": ["elemental Ba", "solid Ba₄Hf₃O₁₀ from the Materials Project"], "adds_to_formation_energy_eV": 4.6}, "capture_of_a_carrier": {"charge_before": -1, "captures": "hole", "zero_phonon_line_eV": 2.9, "relaxation_energy_eV": 2.19, "mean_phonon_energy_meV": 33, "huang_rhys_factor": 66.8, "classical_barrier_to_nonradiative_capture_eV": 0.06, "emission_peak_if_radiative_eV": null, "emission_width_at_300_K_eV": null}}, "ground_state": {"method": "r²SCAN", "program": "our DFT code", "energy_above_hull_meV_per_atom": 0, "magnetic_order": "none"}, "notes_on_the_results": {"notes": ["Aligned by the mean electrostatic potential, HSE06's valence-band top lies 0.71 eV below r²SCAN's, and its conduction-band bottom 0.33 eV above r²SCAN's, whose gap is 4.14 eV with the supercell's settings. These values leave out spin–orbit coupling, which narrows the ground state's gap by 0.04 eV. Unless it is said below, a deep level stays put while those edges move, so its depth changes by that edge's shift.", "The level (0/−2) takes more than one electron at once (negative U), and there the charge −1 lies 0.40 eV higher. No positive state was found to be stable in the gap (though +1 misses by under 0.01 eV).", "At a charge of −2, it has 4 Ba at 2.44 Å and 4 O at 2.84 Å. At a charge of 0, it has 1 O at 1.48 Å, and one O atom has moved 0.7 Å away from it.", "From its element at 0 K, whatever else that would form, it costs 1.10 eV less.", "At a charge of −1 the defect can capture a hole from the valence-band top, which frees 2.90 eV. The atoms then move, by 4.0 amu^½ Å in mass-weighted distance, and give 2.19 eV to phonons, so the emission peaks at 0.70 eV. Of that relaxation, 0.31 eV is the correction for the cell's size, mostly for the ions' polarisation beyond it. The motion and its forces are only those within the cell. By the forces that set off that motion, the phonons' mean energy is 33 meV, and so the Huang–Rhys factor is 67. That makes the band 0.63 eV wide at half its height in the cold, and 0.84 eV at 300 K. The two states' parabolas cross 0.06 eV up, which is the classical barrier to capture without light. Any error in HSE06's gap passes into these energies. This capture is at the level (0/−1), 2.90 eV above the valence-band top and 2.29 eV below the conduction-band bottom. That isn't among the levels above, since the state at a charge of −1 misses being stable by 0.40 eV where it comes nearest. In that state, with one unpaired electron and 91% of the atoms' spin on two O, it has 1 O at 2.02 Å and 1 Hf at 2.14 Å, and one O atom has moved 1.0 Å away from it. Stiff modes rule the phonons' mean energy, so the Huang–Rhys factor is a lower bound. By these energies so much of what the capture frees goes to phonons that it would hardly give light, so its peak and width are only for information. The hole is taken from its band's edge, though by this method it first traps itself in this crystal, by 0.48 eV, which would lower the zero-phonon line by as much. In our tests in GaN, this method's emission peaks were 0.15 to 0.9 eV too low.", "O₂ is taken as no richer than at 1000 K and 1 bar, and all else is at 0 K. With the Fermi level less than 1.88 eV below the conduction-band bottom its energy is below zero, so it would form until it had pushed the Fermi level back.", "At a charge of +2 and +1, where it isn't stable, the last carriers may be the band's own, which only so small a cell holds near the defect. Each charge's spin was chosen at a k-point that splits degenerate levels, and in PBEsol unless another came close there, so a higher one may be the true one. Only its likeliest places were calculated, so a lower one may have been missed. Only the nearest neighbours are listed, so longer bonds may be left out. HSE06 often makes so wide a gap too narrow, by a few tenths of an eV or, in the widest, by over 2 eV, so levels may lie further from one edge or both than is given, and one just inside the true gap may be missed. The edges' error also passes into the formation energies of charged states, and of those with a shallow or localised carrier."], "on_the_method": {"known_error": "This sort of defect wasn't checked systematically, but donors' levels deeper than 0.1 eV were 0.4 eV from measured ones on average, and anion vacancies' 0.6 eV; formation energies were 0.5 eV off for Schottky and Frenkel pairs, nearly all in halides, and a like calculation of neutral oxygen vacancies was 0.8 eV off."}}, "run_times": {"this_property": ["Our DFT code, r²SCAN single point (12 atoms, 64 k-points): 14 s on 4 vCPUs (AMD EPYC 7R43).", "Our DFT code, HSE06 single point with band energies (12 atoms, 25 k-points, bands at 5 k-points): 24 s on 16 vCPUs (AMD EPYC).", "Our DFT code, r²SCAN single point with band energies (12 atoms, 147 k-points, bands at 4 k-points): 14 s on 4 vCPUs (Intel Xeon Platinum 8488C).", "Our DFT code, r²SCAN DFPT Γ-point phonons, permittivity and Born charges with their ground state (12 atoms, 64 k-points, further k-points of its own for the field's response): 27 s on 16 vCPUs (Intel Xeon).", "pydefect, finite-size charge corrections, 16 runs: 2 to 3 s each on 4 vCPUs, summing to 38 s.", "Its runs, timed or not, include those on the perfect crystal, and any on an element, but not those behind its hull of competing phases."]}}